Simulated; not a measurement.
{"material": "amorphous SiO₂/largely crystalline HfO₂ with an oxide layer of 75% Ca and 25% Sr", "family": "dipole layers between amorphous silica and largely crystalline hafnia", "design": {"dopant": "Sr", "codopant": "Ca", "share": 75}, "added_cations_1e14_per_cm2": {"Ca": 5.44, "Sr": 1.81}, "method": "Learned potentials made this structure. NEP89 quenched the two films, and PET-MAD relaxed them, and then, with every mass set to 25 u, melted the middle of the stack at 5000 K, held it at 3200 K for 4.5 ps, cooled it to 1400 K in 9 ps and then to 100 K, and relaxed it. r²SCAN at 500 eV (PAW, Γ point, dipole correction) then relaxed it for up to 12 steps, towards 0.12 eV/Å. Atoms tagged 0 stayed where the potentials put them, and those tagged 2 moved as one body. The undoped stacks' and crystalline oxides' values were calculated beforehand in the DFT code, with the same PAW files. A threshold shift is the vacuum step of a blank, which is the same stack with a layer of HfO₂, less this stack's.", "check_against_measurements": "This method missed its check: for six elements, differences between mean shifts were 0.32 V off, where 0.25 was allowed and predicting no change gives 0.44. That supports a large change's direction, and not its size. The other quantities are unchecked. No measured shift was compared for Ca. Measured with Sr alone, in other stacks: the most negative of five caps of unknown dose (Kirsch et al., Applied Physics Letters, 2008), whose shifts were 0.25 to 0.6 V in size (Sivasubramani et al., VLSI Symposium 2007).", "limits": "There is no silicon channel, gate metal or fixed charge, and the layer was put at the interface by hand. The potentials have no explicit long-range electrostatics. PET-MAD's energies favour large dipoles more than r²SCAN's do, so it probably exaggerates differences between layers. The slab's free faces can set its gap. The melt's height is fixed by an assumed volume for each oxide, which the added thickness mostly repeats.", "note": "This is one small glass. Its step scatters from glass to glass by 0.6 to 1.2 V, depending on the layer, so only the mean of many is a prediction. A state's shares are as the DFT code divides it among the atoms, and another division would give other shares.", "zero_of_the_shifts": "The blank only adds HfO₂ to HfO₂, which should shift nothing, yet its vacuum step lies 0.26 ± 0.05 V from that of the stack with no layer, for an unknown cause. So the zero of these shifts is unsure by about that much, and those from the blank were mostly more negative than the measured ones.", "threshold_shift_of_all_cells_V": {"mean": -0.994, "standard_error": 0.088, "cells": 128, "mean_from_the_stack_with_no_layer": -0.729}, "r2SCAN": {"vacuum_step_hafnia_less_silica_eV": 0.47, "slab_gap_eV": 3.517, "highest_filled_state_shares": {"O": 0.94, "Si": 0.0, "Hf": 0.06, "Ca": 0.0, "Sr": 0.0}, "lowest_empty_state_shares": {"O": 0.7, "Si": 0.2, "Hf": 0.01, "Ca": 0.04, "Sr": 0.04}, "threshold_shift_V": -1.56, "largest_force_left_eV_per_angstrom": 0.102, "dopants": {"Ca": {"effective_coordination_number": 4.38, "oxygen_bond_angstrom": 2.312, "share_of_its_oxygens_on_Si": 0.42, "share_of_its_oxygens_on_Hf": 0.75}, "Sr": {"effective_coordination_number": 5.53, "oxygen_bond_angstrom": 2.543, "share_of_its_oxygens_on_Si": 0.83, "share_of_its_oxygens_on_Hf": 0.42}}, "Si_O_Si_bridges": 41, "oxygens_on_one_Si": 14, "O_O_bonds": 0}, "structure_from_the_learned_potentials": {"cell_angstrom": [10.5, 10.5, 29.0], "elements": "O O O Si O O Si Si O O O O O O Si O O Si Si O O O Si O O Si Si Si Si O O O Si Si O O O O O O O O O Si O Si O O O O O O Si Si Si O Si O Si O Si O O Si O Si Si O O O O O O O Hf Hf O O O Hf O O O Hf O Hf Hf O O O O Hf O Hf O O Hf O Hf O Hf O O Hf O Hf O O O O O O Hf O O O O Hf Hf Hf O O O O O Hf O Hf O O O Hf Hf Hf O O Hf O Hf O O O O O Ca Sr Sr O Ca O O Ca O O Ca Ca O O O Ca", "tags": "0101010001001100011110011111000000101000011100110011001110000000111100112121111221111222211111112111122221221222211122112221111212112112212211211111111111111111", "positions_angstrom": [[1.491, 1.993, 8.945], [1.798, 4.229, 10.201], [9.067, 2.102, 5.439], [1.181, 7.558, 11.054], [9.126, 8.83, 7.596], [5.724, 3.891, 11.716], [10.117, 4.784, 8.32], [3.852, 3.66, 6.608], [1.049, 8.034, 7.663], [5.061, 8.52, 10.268], [8.272, 7.332, 5.596], [5.706, 0.946, 8.166], [7.512, 2.273, 9.722], [0.229, 10.186, 9.02], [5.2, 6.271, 7.222], [8.322, 10.027, 5.401], [3.523, 3.583, 8.168], [0.657, 0.967, 9.873], [4.286, 3.266, 11.908], [0.838, 3.716, 12.778], [7.92, 0.406, 16.814], [2.605, 4.09, 5.695], [10.39, 8.672, 8.599], [10.289, 0.246, 13.301], [6.368, 6.612, 13.151], [8.83, 2.953, 10.474], [6.306, 9.28, 10.97], [8.731, 3.905, 16.43], [1.323, 4.971, 6.07], [8.034, 4.657, 5.792], [4.728, 7.453, 6.216], [4.507, 6.543, 8.67], [7.152, 0.854, 8.917], [3.943, 8.838, 6.512], [2.585, 7.672, 10.23], [4.949, 4.838, 6.518], [9.472, 4.419, 9.814], [9.481, 3.463, 7.616], [6.614, 1.457, 5.72], [8.233, 0.871, 7.698], [0.058, 4.29, 5.33], [7.171, 10.112, 9.889], [3.667, 2.53, 10.569], [3.891, 7.917, 9.338], [1.112, 4.947, 7.698], [1.286, 8.006, 6.051], [9.901, 1.773, 10.439], [1.517, 0.488, 11.145], [4.82, 10.1, 6.086], [6.773, 6.34, 7.483], [8.402, 3.478, 11.922], [10.448, 7.757, 9.964], [9.26, 3.594, 5.999], [5.319, 1.043, 6.575], [2.641, 3.068, 9.425], [3.256, 4.471, 12.378], [1.089, 10.268, 12.549], [9.29, 6.03, 7.681], [9.034, 8.709, 5.972], [0.013, 8.662, 5.322], [8.076, 6.075, 6.6], [2.578, 8.879, 5.662], [1.52, 6.485, 5.573], [8.101, 0.973, 6.075], [1.109, 8.654, 12.239], [1.722, 4.597, 11.799], [7.741, 7.484, 12.872], [1.191, 6.136, 11.81], [3.565, 8.89, 8.091], [4.25, 2.17, 6.179], [2.396, 0.082, 13.526], [5.785, 10.195, 12.179], [6.844, 5.319, 22.971], [10.467, 5.026, 21.024], [4.132, 5.556, 23.071], [3.499, 5.564, 19.315], [2.387, 7.087, 20.101], [6.058, 1.795, 18.038], [1.938, 8.653, 17.616], [4.248, 1.653, 23.11], [8.156, 0.204, 23.113], [2.599, 3.442, 16.232], [7.422, 3.955, 19.87], [8.609, 8.783, 19.07], [9.5, 0.147, 18.936], [6.913, 7.246, 22.285], [1.349, 3.512, 21.502], [5.21, 7.269, 23.504], [10.429, 3.436, 23.09], [6.909, 10.066, 19.187], [1.062, 6.919, 15.617], [1.162, 3.785, 17.605], [4.131, 10.359, 17.984], [4.437, 0.138, 13.589], [0.315, 1.808, 20.997], [0.732, 0.033, 15.891], [9.506, 9.026, 22.906], [10.367, 5.235, 18.182], [7.927, 1.552, 18.719], [4.148, 8.652, 14.208], [0.665, 10.487, 17.88], [7.972, 8.004, 23.678], [8.259, 6.129, 21.14], [9.122, 5.056, 22.665], [5.639, 1.902, 21.678], [3.338, 8.935, 19.115], [2.662, 2.062, 22.029], [4.842, 5.343, 21.256], [9.723, 8.613, 17.271], [2.277, 4.968, 22.508], [2.926, 10.445, 23.27], [8.431, 8.96, 21.196], [6.334, 3.824, 21.523], [7.905, 5.17, 17.146], [3.453, 9.613, 21.008], [5.381, 0.431, 15.242], [10.205, 6.716, 23.151], [4.121, 8.883, 22.74], [5.767, 7.72, 14.773], [6.036, 10.376, 17.163], [4.579, 3.603, 23.585], [5.44, 10.464, 23.231], [7.967, 3.243, 22.569], [1.345, 1.855, 17.928], [10.004, 7.338, 19.477], [8.734, 5.519, 19.298], [7.434, 7.049, 18.831], [9.333, 1.748, 22.448], [4.544, 7.285, 18.622], [0.154, 0.298, 23.058], [4.98, 4.703, 18.283], [6.012, 6.283, 17.574], [6.776, 0.063, 21.605], [0.621, 7.086, 17.565], [1.687, 10.198, 19.574], [2.825, 7.296, 22.966], [1.635, 0.166, 21.537], [7.394, 8.169, 11.406], [1.241, 6.773, 21.759], [5.746, 8.717, 21.337], [2.301, 3.876, 19.608], [2.312, 5.68, 17.669], [0.783, 8.742, 21.874], [8.099, 1.398, 20.776], [2.924, 5.485, 15.478], [7.128, 5.528, 10.838], [1.155, 2.076, 14.67], [10.328, 4.027, 15.879], [9.588, 4.737, 13.659], [7.68, 8.506, 14.122], [9.022, 2.89, 17.682], [2.07, 8.872, 15.265], [4.453, 2.142, 13.091], [7.994, 3.544, 15.031], [9.162, 9.816, 15.291], [6.806, 2.745, 13.38], [6.267, 8.329, 16.63], [5.114, 6.12, 15.722], [8.926, 6.498, 12.572], [3.926, 2.326, 17.963]]}, "structure_after_r2SCAN": {"cell_angstrom": [10.5, 10.5, 29.0], "elements": "O O O Si O O Si Si O O O O O O Si O O Si Si O O O Si O O Si Si Si Si O O O Si Si O O O O O O O O O Si O Si O O O O O O Si Si Si O Si O Si O Si O O Si O Si Si O O O O O O O Hf Hf O O O Hf O O O Hf O Hf Hf O O O O Hf O Hf O O Hf O Hf O Hf O O Hf O Hf O O O O O O Hf O O O O Hf Hf Hf O O O O O Hf O Hf O O O Hf Hf Hf O O Hf O Hf O O O O O Ca Sr Sr O Ca O O Ca O O Ca Ca O O O Ca", "tags": "0101010001001100011110011111000000101000011100110011001110000000111100112121111221111222211111112111122221221222211122112221111212112112212211211111111111111111", "positions_angstrom": [[1.491, 1.993, 8.945], [1.813, 4.238, 10.177], [9.067, 2.102, 5.439], [1.171, 7.517, 11.047], [9.126, 8.83, 7.596], [5.714, 3.759, 11.732], [10.117, 4.784, 8.32], [3.852, 3.66, 6.608], [1.049, 8.034, 7.663], [5.04, 8.543, 10.267], [8.272, 7.332, 5.596], [5.706, 0.946, 8.166], [7.519, 2.273, 9.705], [0.227, 10.196, 8.962], [5.2, 6.271, 7.222], [8.322, 10.027, 5.401], [3.523, 3.583, 8.168], [0.659, 0.95, 9.853], [4.256, 3.19, 11.923], [0.832, 3.651, 12.726], [7.858, 0.282, 16.659], [2.605, 4.09, 5.695], [10.39, 8.672, 8.599], [10.208, 0.2, 13.177], [6.343, 6.529, 13.002], [8.848, 2.938, 10.468], [6.314, 9.274, 10.954], [8.719, 3.75, 16.325], [1.323, 4.971, 6.07], [8.034, 4.657, 5.792], [4.728, 7.453, 6.216], [4.507, 6.543, 8.67], [7.152, 0.854, 8.917], [3.943, 8.838, 6.512], [2.576, 7.646, 10.219], [4.949, 4.838, 6.518], [9.491, 4.402, 9.81], [9.481, 3.463, 7.616], [6.614, 1.457, 5.72], [8.233, 0.871, 7.698], [0.058, 4.29, 5.33], [7.174, 10.096, 9.86], [3.648, 2.495, 10.556], [3.884, 7.916, 9.344], [1.112, 4.947, 7.698], [1.286, 8.006, 6.051], [9.9, 1.746, 10.422], [1.514, 0.412, 11.096], [4.82, 10.1, 6.086], [6.773, 6.34, 7.483], [8.396, 3.446, 11.905], [10.45, 7.754, 9.953], [9.26, 3.594, 5.999], [5.319, 1.043, 6.575], [2.639, 3.06, 9.423], [3.256, 4.435, 12.364], [1.049, 10.22, 12.504], [9.29, 6.03, 7.681], [9.034, 8.709, 5.972], [0.013, 8.662, 5.322], [8.076, 6.075, 6.6], [2.578, 8.879, 5.662], [1.52, 6.485, 5.573], [8.101, 0.973, 6.075], [1.094, 8.596, 12.239], [1.721, 4.559, 11.783], [7.722, 7.415, 12.786], [1.187, 6.095, 11.795], [3.565, 8.89, 8.091], [4.25, 2.17, 6.179], [2.342, 0.021, 13.484], [5.822, 10.208, 12.159], [6.792, 5.139, 22.829], [10.41, 4.838, 20.867], [4.08, 5.376, 22.929], [3.492, 5.398, 19.188], [2.331, 6.91, 19.939], [6.018, 1.63, 17.938], [1.923, 8.474, 17.447], [4.197, 1.474, 22.968], [8.104, 0.025, 22.971], [2.579, 3.274, 16.123], [7.393, 3.762, 19.728], [8.579, 8.598, 18.956], [9.444, -0.017, 18.773], [6.862, 7.067, 22.142], [1.298, 3.332, 21.36], [5.158, 7.089, 23.362], [10.378, 3.257, 22.948], [6.875, 9.885, 19.029], [1.0, 6.716, 15.48], [1.157, 3.626, 17.52], [4.085, 10.186, 17.869], [4.384, 0.045, 13.54], [0.265, 1.634, 20.848], [0.684, -0.165, 15.747], [9.454, 8.847, 22.764], [10.345, 5.059, 18.059], [7.889, 1.405, 18.603], [4.106, 8.541, 14.068], [0.62, 10.301, 17.745], [7.921, 7.825, 23.535], [8.207, 5.949, 20.998], [9.07, 4.876, 22.523], [5.587, 1.723, 21.535], [3.291, 8.752, 18.991], [2.611, 1.883, 21.887], [4.79, 5.164, 21.114], [9.697, 8.437, 17.146], [2.226, 4.789, 22.366], [2.875, 10.266, 23.128], [8.379, 8.78, 21.054], [6.282, 3.645, 21.381], [7.872, 5.009, 17.012], [3.418, 9.474, 20.861], [5.301, 0.341, 15.176], [10.153, 6.536, 23.008], [4.07, 8.703, 22.598], [5.699, 7.581, 14.661], [6.0, 10.21, 17.085], [4.527, 3.424, 23.443], [5.388, 10.284, 23.089], [7.915, 3.064, 22.427], [1.304, 1.668, 17.752], [9.982, 7.163, 19.346], [8.706, 5.33, 19.175], [7.406, 6.876, 18.693], [9.282, 1.568, 22.305], [4.515, 7.11, 18.493], [0.102, 0.119, 22.916], [4.958, 4.54, 18.141], [5.985, 6.117, 17.437], [6.724, -0.116, 21.463], [0.6, 6.912, 17.449], [1.606, 9.961, 19.438], [2.773, 7.117, 22.824], [1.584, -0.013, 21.395], [7.395, 8.143, 11.339], [1.19, 6.594, 21.617], [5.695, 8.538, 21.195], [2.279, 3.698, 19.459], [2.294, 5.513, 17.533], [0.732, 8.563, 21.731], [8.048, 1.213, 20.641], [2.883, 5.29, 15.348], [7.058, 5.416, 10.857], [1.074, 1.941, 14.65], [10.311, 3.883, 15.778], [9.596, 4.695, 13.636], [7.617, 8.403, 14.049], [9.0, 2.737, 17.572], [1.996, 8.672, 15.107], [4.363, 2.054, 13.08], [8.001, 3.394, 14.918], [9.1, 9.67, 15.212], [6.814, 2.526, 13.334], [6.219, 8.175, 16.499], [5.066, 5.972, 15.576], [8.912, 6.437, 12.493], [3.891, 2.133, 17.829]]}, "run_times": ["melt and quench of 2 cells with the learned potential PET-MAD, 64 runs (160 atoms): 1,913 to 5,039 s each on 4 vCPUs (AMD EPYC, Intel Xeon).", "r²SCAN relaxation, 128 runs (160 atoms): 140 to 830 s each on 16 vCPUs (AMD EPYC, Intel Xeon).", "HSE06 single point, 4 runs (160 atoms): 437 to 638 s each on 16 vCPUs (AMD EPYC)."]}